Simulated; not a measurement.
{"formula": "Ni3Ir13", "space_group": "Amm2", "property": "altermagnetism and spin splitting", "method": {"name": "r²SCAN", "program": "dft", "known_error": "Its classing of a given order agreed with a second analysis for all 137 antiferromagnets in our tests, so it is as sure as the calculated order and structure."}, "notes": ["The values leave out spin–orbit coupling.", "The remaining notes are on the crystal's structure and ground state.", "r²SCAN can give a metal moments that are too large, or that the real one lacks, and can choose the wrong order."], "structure": {"cell": {"a": 5.424, "b": 8.639, "c": 9.353}, "sites": [["Ni", "2a", 0, 0, 0], ["Ni", "4c", 0.2495, 0, 0.2487], ["Ir", "2a", 0, 0, 0.4986], ["Ir", "2b", 0.5, 0, 0.4992], ["Ir", "2b", 0.5, 0, 0.9976], ["Ir", "4c", 0.2501, 0, 0.7494], ["Ir", "4d", 0, 0.247, 0.3311], ["Ir", "4e", 0.5, 0.2463, 0.3314], ["Ir", "8f", 0.2479, 0.2461, 0.0828]], "relaxed_in": "r²SCAN", "starting_structure": "a calculated one from the Alexandria database"}, "values": {"is_altermagnet": false, "largest_spin_moment_within_a_sphere_μB": 0.83}, "ground_state": {"method": "r²SCAN", "program": "dft", "energy_above_hull_meV_per_atom": 80, "magnetic_order": "antiferromagnetic"}, "notes_on_the_results": {"notes": ["In the calculated order, spins are parallel out to 4.69 Å, and opposed in half of the Ni1–Ni2 pairs at 5.10 Å and in none of the Ni1–Ni1 pairs at 5.42 Å. An element's sites are numbered as they come in the structure. The real crystal's pattern can be another.", "It isn't an altermagnet, since a translation takes one spin's atoms to the other's, which makes the two spins' bands the same at every k-point. None of the orders that were searched is one."]}}